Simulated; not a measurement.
{"formula": "FeNi6Zn", "space_group": "P4/mmm", "property": "relaxed structure and formation energy", "method": {"name": "r²SCAN", "program": "dft", "known_error": "On magnetic metals in our tests, it missed measured formation enthalpies by 0.08 eV per atom and volumes by 2% on average. Its competing phases and elements may have used any of our builds. Put on one zero, their energies agreed within 0.13 meV per atom in nine of ten, but about one magnetic run in fifty ended in another state."}, "notes": ["A learned potential took the relaxation's first steps, and DFT finished it. No distortion of lower symmetry was looked for, except any that an order of spins or orbitals brings, so the crystal may be unstable against one.", "The hull is built from a list of measured and predicted phases of these elements, in the same method. Most of those were relaxed by a learned potential and then loosely by DFT, which in a few left the potential's cell as it was.", "In our tests the cohesive energies of 22 transition metals missed by 0.4 eV per atom on average, and a compound carries its elements' errors in proportion.", "The states at the Fermi level are averaged over about 0.1 eV.", "A label such as Ni1 counts that element's sites, in the structure's order.", "The formation energy is relative to ferromagnetic bcc Fe, ferromagnetic fcc Ni and hcp Zn.", "Our list of phases has no other structure of this formula, so none was compared.", "r²SCAN puts the magnetic metals Cr, Fe and Co too low in energy beside many of their compounds, so one that has been made can seem unstable, most of all where that element is among its competing phases. In our tests, the formation energies of CoSb, Co₂P, Zr₂Co, HfCo₂, FeGe, FeSi and Cr₃Si lay about 0.1 to 0.2 eV per atom above measured ones, but those of Pt's alloys with Cr or Fe (CrPt₃, FePt, FePt₃ and Fe₃Pt) lay about as far below.", "r²SCAN can give a metal moments that are too large, or that the real one lacks, and can choose the wrong order."], "structure": {"cell": {"a": 3.534, "c": 6.992}, "sites": [["Fe", "1a", 0, 0, 0], ["Ni", "1c", 0.5, 0.5, 0], ["Ni", "1d", 0.5, 0.5, 0.5], ["Ni", "4i", 0, 0.5, 0.2461], ["Zn", "1b", 0, 0, 0.5]], "relaxed_in": "r²SCAN", "before_relaxation": {"source": "a calculated one from the Alexandria database", "space_group": "P4/mmm", "cell": {"a": 3.566, "c": 7.083}, "sites": [["Fe", "1a", 0, 0, 0], ["Ni", "1c", 0.5, 0.5, 0], ["Ni", "1d", 0.5, 0.5, 0.5], ["Ni", "4i", 0, 0.5, 0.2448], ["Zn", "1b", 0, 0, 0.5]]}}, "values": {"formation_energy_eV_per_atom": -0.13, "energy_above_hull_meV_per_atom": 2, "cohesive_energy_eV_per_atom": 4.39, "band_gap_eV": 0.0, "states_at_fermi_level_per_eV_per_atom": 0.49, "unenhanced_sommerfeld_coefficient_mJ_per_K2_per_mol_of_atoms": 1.16, "density_g_per_cm3": 9.0, "volume_Å3_per_atom": 10.91, "magnetic_order": "ferromagnetic", "kind_of_order_is_decided_in_this_method": true, "net_moment_μB_per_formula_unit": 6.51, "dimensions_of_bonding": 3, "is_polar": false, "nearest_neighbours_Å": {"Fe–Ni": 2.47, "Ni–Ni": 2.47, "Ni–Zn": 2.5}, "neighbours": {"Fe": "12 Ni (8 at 2.47 and 4 at 2.50 Å) [cuboctahedron]", "Ni1": "8 Ni at 2.47 Å and 4 Fe at 2.50 Å [cuboctahedron]", "Ni2": "4 Zn at 2.50 Å and 8 Ni at 2.50 Å [cuboctahedron]", "Ni3": "2 Fe at 2.47 Å, 8 Ni (2 at 2.47 and 6 at 2.50 Å) and 2 Zn at 2.50 Å [cuboctahedron]", "Zn": "12 Ni at 2.50 Å [cuboctahedron]"}, "shortest_distances_of_other_pairs_Å": {"Fe–Zn": 3.5, "Fe–Fe": 3.53, "Zn–Zn": 3.53}, "lowest_mixture_of_other_formulas": [{"formula": "Fe2Ni9Zn", "space_group": "P4/mmm", "share_of_atoms": 0.75, "formation_energy_eV_per_atom": -0.133, "structure_is_from": "Alexandria"}, {"formula": "NiZn", "space_group": "P4/mmm", "share_of_atoms": 0.125, "formation_energy_eV_per_atom": -0.254, "structure_is_from": "the Materials Project"}, {"formula": "Ni", "share_of_atoms": 0.125}], "energy_above_that_mixture_meV_per_atom": 2}, "notes_on_the_results": {"notes": ["The relaxed crystal is itself among the listed phases, one from Alexandria."]}, "run_times": {"relaxation_and_ground_state": ["The learned potential PET-OMat, first guess at the structure, which DFT may not use (8 atoms): 10 s on 4 vCPUs (AMD EPYC).", "r²SCAN single point, 11 runs: from 9 s (8 atoms, 384 k-points, light settings) to 36 s (16 atoms, 192 k-points, spin-polarised, light settings) on 4 vCPUs (Intel Xeon), summing to 3.7 min.", "r²SCAN single point, 4 runs (spin-polarised): from 10 s (16 atoms, 512 k-points) to 20 s (32 atoms, 98 k-points, light settings) on 16 vCPUs, summing to 61 s.", "r²SCAN relaxation, 3 runs (spin-polarised): from 10 s (8 atoms, 432 k-points, 6 steps) to 31 s (16 atoms, 256 k-points, 4 steps) on 16 vCPUs, summing to 54 s.", "r²SCAN single point with band energies (8 atoms, 980 k-points, bands at 242 k-points, spin-polarised): 10 s on 16 vCPUs (AMD EPYC).", "Together these used 49 vCPU-minutes."]}}